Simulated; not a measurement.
{"formula": "Fe6RhPt5", "space_group": "Immm", "property": "electric field gradients and quadrupole couplings", "method": {"name": "r²SCAN", "program": "dft", "known_error": "These runs use the DFT code's usual PAW data, as the ground state did."}, "notes": ["The gradients are for atoms at rest. Vzz is the tensor's principal value of largest size. A site's number counts its element's sites in the structure's order.", "Spin–orbit coupling is left out, which can move the gradients at and beside Pt. In our tests it moved some heavy elements' by next to nothing, and Bi's in Bi₂Se₃ by over half.", "The gradients are those of the magnetic state, whose order, uneven filling of the orbitals or slight distortion can give a site a gradient or an asymmetry that the structure's symmetry forbids. Where it makes a site's atoms differ, the largest is given.", "The remaining notes are on the crystal's structure and ground state.", "r²SCAN puts the magnetic metals Cr, Fe and Co too low in energy beside many of their compounds, so one that has been made can seem unstable, most of all where that element is among its competing phases.", "The magnetic orders were compared without spin–orbit coupling, which is strong on Rh, and can change which is lowest.", "r²SCAN can give a metal moments that are too large, or that the real one lacks, and can choose the wrong order."], "caution": "Some of these results are doubtful; see the notes after them.", "structure": {"cell": {"a": 3.887, "b": 7.321, "c": 11.652}, "sites": [["Fe", "4g", 0, 0.2453, 0], ["Fe", "8l", 0, 0.2524, 0.3346], ["Rh", "2b", 0, 0.5, 0.5], ["Pt", "2c", 0.5, 0.5, 0], ["Pt", "4i", 0, 0, 0.1679], ["Pt", "4j", 0.5, 0, 0.3345]], "relaxed_in": "r²SCAN", "starting_structure": "a calculated one from the Alexandria database"}, "values": {"sites": {"Fe1": {"Vzz_1e21_V_per_m2": 1.85, "asymmetry": 0.4}, "Fe2": {"Vzz_1e21_V_per_m2": 1.67, "asymmetry": 0.21}, "Rh": {"Vzz_1e21_V_per_m2": 2.48, "asymmetry": 0.09}, "Pt1": {"Vzz_1e21_V_per_m2": 8.23, "asymmetry": 0.09, "Vzz_axis": "along b"}, "Pt2": {"Vzz_1e21_V_per_m2": 9.08, "asymmetry": 0.04, "Vzz_axis": "along b"}, "Pt3": {"Vzz_1e21_V_per_m2": 8.23, "asymmetry": 0.01, "Vzz_axis": "along b"}}}, "ground_state": {"method": "r²SCAN", "program": "dft", "energy_above_hull_meV_per_atom": 16, "magnetic_order": "ferromagnetic", "kind_of_order_is_decided_in_this_method": false}, "notes_on_the_results": {"notes": ["At Pt1, a coarser mesh of k-points changes the gradient by 6%.", "At Pt2, a coarser mesh of k-points changes the gradient by 6%.", "At Pt3, a coarser mesh of k-points changes the gradient by 7%.", "By Löwdin's projections in the DFT code, Pt1's d orbitals hold 9.06 electrons, and dxy + dx²−y² − (dxz + dyz)/2 − dz² is −0.06, with z along the axis of Vzz; Pt2's d orbitals hold 9.06 electrons, and dxy + dx²−y² − (dxz + dyz)/2 − dz² is −0.04, with z along the axis of Vzz; Pt3's d orbitals hold 9.06 electrons, and dxy + dx²−y² − (dxz + dyz)/2 − dz² is −0.06, with z along the axis of Vzz. These counts move charge from anions to cations, so they compare only between sites with like neighbours, and to about 0.03 electron. A positive imbalance makes Vzz more positive, but uneven p orbitals, which aren't counted, often outweigh it.", "The gradient at Pt1, Pt2 and Pt3 is what is left of large parts that cancel.", "At Fe1, Fe2 and Rh, a coarser mesh of k-points may change the gradient by up to a quarter, or by 0.04 × 10²¹ V/m² where it is small.", "We haven't compared a gradient at Pt1, Pt2 and Pt3 with measurement, so the known error doesn't cover it.", "The remaining notes are on the crystal's structure and ground state.", "The magnetic order is undecided, since the lowest states are too close to rank with confidence."]}, "run_times": {"this_property": ["r²SCAN single point with electric field gradients, 3 runs (12 atoms, 1,152 k-points, spin-polarised): 1.8 to 2.9 min each on 16 vCPUs (Intel Xeon), summing to 7.5 min.", "r²SCAN search for the lowest filling of the orbitals with electric field gradients (12 atoms, 1,152 k-points, spin-polarised): 13 min on 16 vCPUs (Intel Xeon).", "r²SCAN single point with electric field gradients on a coarser k-mesh as a check, 3 runs (12 atoms, 540 k-points, spin-polarised): 1.9 to 2.4 min each on 4 vCPUs (Intel Xeon), summing to 6.7 min.", "r²SCAN search for the lowest filling of the orbitals with electric field gradients on a coarser k-mesh as a check (12 atoms, 540 k-points, spin-polarised): 5.7 min on 4 vCPUs (Intel Xeon).", "r²SCAN single point (12 atoms, 640 k-points, spin-polarised): 70 s on 16 vCPUs (AMD EPYC).", "Together these used 6.6 vCPU-hours."]}}